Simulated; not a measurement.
{"formula": "Mg2HgTe3", "space_group": "Cc", "property": "a calculation that gave no result", "of": {"calculation": "a switching path"}, "method": {"name": "a switching path, for the crystal as relaxed in r²SCAN+rVV10", "program": "The DFT code for the ground state"}, "notes": ["The remaining notes are on the crystal's structure and ground state.", "The gap in r²SCAN+rVV10 is typically 20 to 30% too narrow, by our tests.", "With spin–orbit coupling a gap in r²SCAN+rVV10 is usually too narrow, so it needn't be nearer the real one than the gap without."], "structure": {"cell": {"a": 7.917, "b": 13.709, "c": 7.936, "beta": 109.59}, "sites": [["Mg", "4a", 0, 0.0827, 0], ["Mg", "4a", 0.0044, 0.2496, 0.5006], ["Hg", "4a", 0.0025, 0.4159, 0.9991], ["Te", "4a", 0.3739, 0.0854, 0.1207], ["Te", "4a", 0.3771, 0.253, 0.6286], ["Te", "4a", 0.3832, 0.4161, 0.128]], "relaxed_in": "r²SCAN+rVV10", "starting_structure": "a calculated one from the Alexandria database"}, "ground_state": {"method": "r²SCAN+rVV10", "program": "dft", "energy_above_hull_meV_per_atom": 12, "magnetic_order": "none"}, "notes_on_the_results": {"notes": ["The polarisation would be the change from a reference, a non-polar structure halfway to the reversed crystal, and each one that DFT was given couldn't be relaxed, or changed too far as it relaxed. The search found only far references, which take a large shear, or a shift of over 1.2 Å for some atom or 0.56 Å as a root mean square. A real crystal may well not switch by so long a route. Of six far references that were found, DFT was given only the one that a learned potential, PET-OMat, chose after relaxing each itself. No value here is the potential's."]}, "run_times": {"this_calculation": ["The learned potential PET-OMat, screening of polarisation-switching paths (12 atoms, 6 paths): 23 s on 4 vCPUs (AMD EPYC).", "r²SCAN+rVV10 relaxation, 2 runs (12 atoms, 3×3×3 k-mesh): 9 s (2 steps) and 31 s (20 steps) on 16 vCPUs (AMD EPYC).", "r²SCAN+rVV10 single point (12 atoms, 5×5×5 k-mesh): 15 s on 16 vCPUs (AMD EPYC).", "Together these used 16 vCPU-minutes."]}}